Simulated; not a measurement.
{"molecule": "ZrS", "what": "The cross section and rate for the ionisation of zirconium monosulfide by electrons, with its polarisability, in the gas", "formula": "SZr", "about": "Each species is calculated as one molecule in vacuum, in its lowest form found. Molecules are chosen to fill series, and some have never been made.", "series": ["The ions of MS, in the gas"], "method": {"structure": "The lowest form found of the neutral, a singlet, from starts that the learned potential OrbMol-v2 proposed. It was relaxed in ωB97X-D3(BJ), in PySCF.", "cross_section": "The binary-encounter-Bethe (BEB) model of Kim and Rudd (Phys. Rev. A 50, 3954), a formula with no fitted constant, on the binding and kinetic energies of Hartree–Fock orbitals from PySCF 2.15.1. Those are in def2-TZVP. The level with the largest share (95%) of the orbital that ωB97X-D3(BJ)'s ion lacks is moved to ωB97M-V's vertical ionisation energy, as is any that lies above that, and the others keep Hartree–Fock's energies, which are often too deep. The rates depend strongly on those levels, so they're rougher than the peak. It's the total over all the ions that a collision gives, but leaves out excitation followed by autoionisation. Orbitals of like energies are listed together. Atoms beyond Ne have that basis uncontracted, and SBKJC core potentials, after Huo and Kim (Chem. Phys. Lett. 319, 576). Ionisation from those cores is left out.", "on_G₀W₀'s_levels": "The same sum, on ωB97X-D3(BJ)'s orbitals in that basis, with their binding energies from PySCF's G₀W₀ (density-fitted, by analytic continuation), and with no level moved. Each estimates a band of the photoelectron spectrum, without spin–orbit coupling, though beyond about 20 eV a real band often breaks up into satellites. Levels that DFT puts deeper than 40 eV only keep DFT's energies, and are marked so. A level's make-up is Löwdin's, in the free atoms' orbitals. Each spin has levels of its own, which only roughly stand for the ion's multiplets.", "dipole_and_polarisability": "ωB97M-V without its VV10 term, in PySCF, with all electrons in x2c-TZVPPall and diffuse functions. The polarisability is the electronic part alone, from the dipole in small static fields."}, "checks_against_measurements": ["On 1 measured peak cross section of a transition metal's compound, BEB on Hartree–Fock's levels is off by 0.30 Å² (2.0%), but that is too few to judge. BEB on G₀W₀'s levels is off by 9.7%.", "The rates, and the cross sections away from the peak, aren't checked.", "On 23 measured first photoelectron bands of transition metals' compounds (mostly closed shells), G₀W₀ is off by a mean of 0.25 eV (2.6%) and at most 0.7 eV, which passes the limit of 5% that was set beforehand. Their deeper levels aren't checked.", "On 16 measured polarisabilities (of hydrides, halides, three metallocenes and OsO4), ωB97M-V is off by a mean of 0.31 Å³ (3.6%), which passes the limit of 6% that was set beforehand, as do its trends. It had no case like this one, so this counts as unchecked."], "doubts": ["Some of these results are doubtful; see the notes after them."], "vertical_ionisation_energy_eV": {"ωB97M-V": 6.82, "PBE0-D3(BJ)": 6.83, "r²SCAN-D4": 6.9, "B2GP-PLYP-D3(BJ)": 6.82, "CCSD(T)": 6.93}, "Hartree–Fock_orbitals_[binding_eV,kinetic_eV,electrons]": [[7.4, 20.5, 2, "moved to the ionisation energy"], [9.3, 18.4, 4], [10.1, 26.5, 2], [22.5, 15.0, 2], [40.8, 42.1, 2], [41.8, 39.9, 4], [68.8, 27.6, 2]], "BEB_cross_section_Å²": {"8 eV": 0.517, "10 eV": 1.65, "12 eV": 3.46, "15 eV": 5.69, "20 eV": 8.12, "30 eV": 10.4, "50 eV": 11.3, "70 eV": 10.9, "100 eV": 9.88, "200 eV": 7.17, "500 eV": 3.96, "1000 eV": 2.34}, "its_peak": {"eV": 50, "Å²": 11.3}, "BEB_rate_coefficient_for_Maxwellian_electrons_m³_per_s": {"kT = 2 eV": {"value": 1.9e-15, "with_the_methods'_highest_and_lowest_ionisation_energies": [1.8e-15, 1.9e-15]}, "kT = 3 eV": {"value": 9.2e-15, "with_the_methods'_highest_and_lowest_ionisation_energies": [8.9e-15, 9.2e-15]}, "kT = 5 eV": {"value": 3.7e-14, "with_the_methods'_highest_and_lowest_ionisation_energies": [3.6e-14, 3.7e-14]}, "kT = 10 eV": {"value": 1.3e-13, "with_the_methods'_highest_and_lowest_ionisation_energies": [1.2e-13, 1.3e-13]}}, "on_G₀W₀'s_levels": {"G₀W₀_levels_[binding_eV,kinetic_eV,electrons,make-up]": [[7.0, 19.5, 2, "58% Zr 5s, 37% Zr 4d"], [9.4, 19.7, 4, "74% S 3p, 24% Zr 4d"], [9.9, 26.6, 2, "71% S 3p, 20% Zr 4d"], [19.2, 14.8, 2, "83% S 3s"], [37.2, 40.7, 6, "99% Zr 4p"], [61.2, 27.8, 2, "98% Zr 4s", "DFT's"]], "BEB_cross_section_Å²": {"8 eV": 0.423, "10 eV": 1.49, "12 eV": 3.28, "15 eV": 5.48, "20 eV": 7.91, "30 eV": 10.3, "50 eV": 11.3, "70 eV": 11.0, "100 eV": 10.0, "200 eV": 7.31, "500 eV": 4.04, "1000 eV": 2.39}, "its_peak": {"eV": 50, "Å²": 11.3}, "BEB_rate_coefficient_for_Maxwellian_electrons_m³_per_s": {"kT = 2 eV": 1.8e-15, "kT = 3 eV": 8.7e-15, "kT = 5 eV": 3.6e-14, "kT = 10 eV": 1.2e-13}, "agreement": "Its first level, at 7.00 eV, is 3% above ωB97M-V's vertical ionisation energy without its spin–orbit shift. Its peak is 1% above that on Hartree–Fock's levels, and its rate at kT = 3 eV is 6% below theirs."}, "in_ωB97M-V": {"dipole_moment_D": 4.78, "mean_polarisability_Å³": 17.8}, "atoms_in_ωB97X-D3(BJ)_Å": "Zr 0.000 0.000 0.000; S -1.358 -1.651 -0.243", "notes_on_the_results": {"doubts": ["The methods disagree on the spin of ZrS: the triplet is lower in PBE0-D3(BJ) and r²SCAN-D4, by up to 0.12 eV. The relaxed ZrS is taken as the singlet in every method.", "In ωB97M-V, ZrS is a mixture of spins (⟨S²⟩ is 0.57, against 0.00 for a pure singlet), and no energy is corrected for that.", "The lowest state of ZrS⁺ at the neutral's structure differs from the neutral's by more than one electron's orbital, so a spectrum's first strong band may be another's."]}, "run_times": ["ωB97X-D3(BJ) relaxations of a neutral species, with its vibrations, and its single points in four functionals and with spin–orbit coupling, and its ions at that structure, its Hartree–Fock orbitals and its dipole in small fields, in PySCF (2 atoms): 179 s on 4 vCPUs (Intel Xeon).", "ωB97X-D3(BJ) single points of a neutral and its cation, with the neutral's Hartree–Fock orbitals and G0W0 levels, in PySCF (2 atoms): 27 s on 4 vCPUs (Intel Xeon)."]}